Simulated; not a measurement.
{"formula": "Ti5NbN6", "space_group": "C2/m", "property": "orbital make-up of the electronic states", "method": {"name": "r²SCAN, with Löwdin's projections of the states", "program": "our DFT code", "known_error": "In our tests on 61 crystals, our DFT code and VASP agreed within 0.05 eV on a centre and 1 point on a share nine times in ten, but another choice of orbitals often changes a share by 10 to 60% of itself, and typically moves a centre by 0.1 eV, or by 0.3 for an early metal's d and 0.7 for a metal's p."}, "notes": ["Our DFT code projects the states on free atoms' orbitals, made orthogonal by Löwdin's method, and our own script averages over energy, so counts and shares are approximate.", "A shell's centre is the mean energy of the middle 80% of its filled states, over all its element's atoms, and its marks are the means around their 10% and 90% points. Its count includes its share of the bonds, so a formally empty shell has one too.", "What a shell has below the lowest energy that is counted, as in the 2s bands of N, O and F, is left out, so its count can be short.", "Energies are from the Fermi level, and states are counted down to −12 eV. A shell may have gaps between its marks, so its centre is a mean and needn't be a level. Weight in a distant band can pull a mark far out, and the centre too.", "Densities of states are of both spins, and are converged to about 5%, except beside narrow peaks and in dips. Those at the Fermi level are averaged over about 0.1 eV, so beside a steep edge they take in its tail.", "The rest of the states lies in shells that aren't named, such as most elements' outer s, or in no orbital, as between the atoms. Most metals' empty p shells aren't projected on, so their neighbours' counts and shares take in part of that weight."], "values": {"filled_shells": {"Ti 3d": {"electrons_per_atom": 2.5, "centre_eV": -4.11, "lower_mark_eV": -7.0, "upper_mark_eV": -0.4}, "Nb 4d": {"electrons_per_atom": 3.5, "centre_eV": -4.4, "lower_mark_eV": -7.4, "upper_mark_eV": -0.5}, "N 2p": {"electrons_per_atom": 4.2, "centre_eV": -5.71, "lower_mark_eV": -7.4, "upper_mark_eV": -3.7}}, "states_at_the_fermi_level_per_eV_per_atom": 0.43, "mean_states_per_eV_per_atom_in_ranges_from_the_fermi_level": {"−1.5 to 0 eV": 0.29, "−0.3 to 0 eV": 0.37, "0 to 0.3 eV": 0.46, "0 to 1.5 eV": 0.69}, "shares_at_the_fermi_level_percent": {"Ti 3d": 72, "N 2p": 14, "Nb 4d": 12, "the rest": 2}, "states_at_the_fermi_level_per_eV_per_atom_of_its_element": {"Ti 3d": 0.75, "Nb 4d": 0.61, "N 2p": 0.12}}, "structure": {"cell": {"a": 5.223, "b": 9.05, "c": 5.221, "beta": 109.43}, "sites": [["Ti", "2a", 0, 0, 0], ["Ti", "4g", 0, 0.3329, 0], ["Ti", "4h", 0, 0.1652, 0.5], ["Nb", "2d", 0, 0.5, 0.5], ["N", "4i", 0.2444, 0, 0.7561], ["N", "8j", 0.2451, 0.1706, 0.2465]], "relaxed_in": "r²SCAN", "starting_structure": "a calculated one from the Alexandria database"}, "ground_state": {"method": "r²SCAN", "program": "our DFT code", "energy_above_hull_meV_per_atom": 33, "magnetic_order": "none"}, "notes_on_the_results": {"notes": ["Within 1.5 eV of the Fermi level the density of states, per eV and atom and averaged over about 0.1 eV, is highest (1.29) at the upper end of that range. Within 1.5 eV of the Fermi level it is lowest (0.18) at the lower end of that range."]}, "run_times": {"this_property": ["Our DFT code, r²SCAN single point with density of states (12 atoms, 448 k-points, 2,925-point k-mesh for the density of states): 38 s on 16 vCPUs (AMD EPYC)."]}}